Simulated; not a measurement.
{"formula": "NaB3O5", "space_group": "P2_1/c", "property": "relaxed structure and ground state", "method": {"name": "rVV10", "program": "VASP 6.6.1", "in_general": "The crystal is relaxed with density functional theory in VASP, a plane-wave PAW code, using rVV10, a nonlocal van der Waals functional, with spin. DFT starts from a learned potential's guess (PET-MAD or PET-OMat) where that lies near the starting structure, and from the starting structure too where the guess goes far. A few collinear magnetic orders are tried wherever a moment survives, and the relaxation keeps the starting symmetry unless such an order lowers it. All this is at 0 K, for perfectly ordered crystals, without zero-point energy, spin–orbit coupling or a Hubbard U. VASP gives the energies, forces and stresses, and our own optimiser moves the atoms and the cell, with the stress corrected for the finite cutoff."}, "structure": {"cell": {"a": 8.889, "b": 11.16, "c": 12.146, "beta": 89.94}, "sites": [["Na", "4e", 0.064, 0.1641, 0.2118], ["Na", "4e", 0.3887, 0.092, 0.0773], ["Na", "4e", 0.4042, 0.6301, 0.0617], ["B", "4e", 0.0152, 0.221, 0.9157], ["B", "4e", 0.1432, 0.6007, 0.4641], ["B", "4e", 0.2056, 0.6181, 0.6642], ["B", "4e", 0.2491, 0.1572, 0.463], ["B", "4e", 0.2764, 0.1166, 0.6737], ["B", "4e", 0.2919, 0.5387, 0.846], ["B", "4e", 0.3242, 0.5424, 0.31], ["B", "4e", 0.3618, 0.1683, 0.8581], ["B", "4e", 0.3644, 0.7403, 0.7869], ["O", "4e", 0.0147, 0.6727, 0.4798], ["O", "4e", 0.0578, 0.6773, 0.6755], ["O", "4e", 0.1136, 0.1868, 0.4007], ["O", "4e", 0.1725, 0.5718, 0.357], ["O", "4e", 0.2239, 0.5181, 0.7461], ["O", "4e", 0.2197, 0.1635, 0.5803], ["O", "4e", 0.2277, 0.5665, 0.5531], ["O", "4e", 0.3021, 0.5023, 0.1944], ["O", "4e", 0.3119, 0.0393, 0.4309], ["O", "4e", 0.3048, 0.2025, 0.7562], ["O", "4e", 0.3211, 0.7135, 0.6819], ["O", "4e", 0.3538, 0.6532, 0.8692], ["O", "4e", 0.3717, 0.2507, 0.4423], ["O", "4e", 0.4005, 0.0507, 0.8772], ["O", "4e", 0.4204, 0.6495, 0.3143]], "relaxed_in": "rVV10", "starting_structure": "a measured one from the Crystallography Open Database", "before_relaxation": {"space_group": "P2_1/c", "cell": {"a": 8.99, "b": 11.033, "c": 12.107, "beta": 90.5}, "sites": [["Na", "4e", 0.0594, 0.161, 0.2141], ["Na", "4e", 0.3858, 0.0949, 0.0805], ["Na", "4e", 0.3992, 0.63, 0.0638], ["B", "4e", 0.0154, 0.2197, 0.9165], ["B", "4e", 0.1452, 0.6018, 0.4649], ["B", "4e", 0.2049, 0.6195, 0.6643], ["B", "4e", 0.2488, 0.1577, 0.4641], ["B", "4e", 0.2773, 0.1189, 0.6741], ["B", "4e", 0.286, 0.5403, 0.8471], ["B", "4e", 0.3214, 0.5399, 0.3115], ["B", "4e", 0.3603, 0.1726, 0.8572], ["B", "4e", 0.3601, 0.7412, 0.7882], ["O", "4e", 0.0177, 0.6729, 0.4795], ["O", "4e", 0.0598, 0.6797, 0.6742], ["O", "4e", 0.1157, 0.1913, 0.4008], ["O", "4e", 0.1735, 0.5718, 0.3593], ["O", "4e", 0.221, 0.5198, 0.7472], ["O", "4e", 0.2231, 0.1664, 0.5803], ["O", "4e", 0.2273, 0.5677, 0.5546], ["O", "4e", 0.2973, 0.5009, 0.1969], ["O", "4e", 0.3031, 0.0365, 0.4326], ["O", "4e", 0.3084, 0.2056, 0.7545], ["O", "4e", 0.3193, 0.7147, 0.6837], ["O", "4e", 0.3477, 0.6555, 0.8709], ["O", "4e", 0.3723, 0.2457, 0.4408], ["O", "4e", 0.3953, 0.0541, 0.8796], ["O", "4e", 0.4169, 0.6472, 0.3163]]}}, "values": {"volume_Å3_per_atom": 11.16, "density_g_per_cm3": 2.24, "formation_energy_eV_per_atom": -2.486, "band_gap_eV": 4.97, "least_direct_gap_eV": 4.97, "magnetic_order": "none"}, "measured": ["The calculation began from the structure of COD 2107353 (Krogh-Moe, Acta Crystallographica Section B, 1972)."], "notes_on_the_results": {"notes": ["Relaxed NaB₃O₅: space group P2_1/c, 108 atoms in the primitive cell, 11.16 Å³ per atom, 2.24 g/cm³", "Neighbours: Na1 has 7 O at 2.35 to 2.86 Å. Na2 and Na3 have 6 O at 2.24 to 2.80 Å [1 more O at 3.08 to 3.12 Å]. B1, B2, B5, B6, B8 and B9 have 3 O at 1.35 to 1.42 Å. B3, B4 and B7 have 4 O at 1.45 to 1.53 Å. O1, O2, O3, O4, O7, O8, O11, O12 and O15 have 2 B at 1.36 to 1.50 Å (119 to 129° apart) and 1 Na at 2.24 to 2.49 Å. O5, O9 and O14 have 2 B at 1.36 to 1.50 Å (117 to 136° apart) and 2 Na at 2.48 to 2.80 Å. O6 and O10 have 2 B at 1.35 to 1.45 Å (121 to 138° apart) and 1 Na at 2.66 to 2.86 Å. O13 has 2 B at 1.37 and 1.53 Å (122° apart) and 2 Na at 2.40 and 2.41 Å. The shortest Na–B distance is 2.81 Å and Na–Na 3.41 Å.", "Formation energy: −2.486 eV per atom, from bcc Na (space group Im-3m), α-rhombohedral B (space group R-3m) and O₂ molecules.", "Magnetism: no moments survive from a start with parallel spins.", "Band gap (rVV10): 4.97 eV, direct, at Γ."]}, "run_times": {"this_calculation": ["The learned potential PET-MAD, first guess at the structure, which DFT may not use (108 atoms): 37 s on 4 vCPUs (Intel Xeon).", "VASP, rVV10 single point, 2 runs (108 atoms): 14 min (4 k-points, spin-polarised, light settings) and 20 min (24 k-points) on 32 vCPUs (AMD EPYC).", "The learned potential PET-OMat, finite-difference Hessian to precondition DFT's relaxation (108 atoms): 70 s on 4 vCPUs (AMD EPYC).", "VASP, rVV10 relaxation (108 atoms, 4 k-points, 6 steps): 43 min on 32 vCPUs (AMD EPYC).", "VASP, rVV10 single point with band energies (108 atoms, 12 k-points, bands at 61 k-points): 78 min on 32 vCPUs (AMD EPYC).", "Together these used 83 vCPU-hours."]}}